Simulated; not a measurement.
{"formula": "PbS", "space_group": "Pnma", "property": "spin–orbit splittings at the band edges", "method": {"name": "r²SCAN with spin–orbit coupling", "program": "dft", "known_error": "In our tests on 11 semiconductors with no atom heavier than tellurium, r²SCAN's split-off energies were typically 5% under the measured ones (in Carrier and Wei, arXiv:cond-mat/0403409), while its gaps are usually too narrow, and its spin splittings have had only one test against measurement (Sakano et al., arXiv:1205.3005)."}, "notes": ["The bands, and so the gap, were made self-consistent with spin–orbit coupling, with no atom moved.", "The crystal has an inversion, which with time reversal keeps every level twofold, so no band's spins are split.", "Coordinates of k are in the reciprocal axes of the conventional cell.", "The remaining notes are on the crystal's structure and ground state.", "Without spin–orbit coupling, the gap in r²SCAN+rVV10 of a compound of Pb, Bi or Po can be far wider than the real one, as it is in PbTe and Bi₂Te₃.", "With spin–orbit coupling a gap in r²SCAN+rVV10 is usually too narrow, so it needn't be nearer the real one than the gap without."], "caution": "The crystal's structure or ground state is in some doubt; see the notes after the results.", "structure": {"cell": {"a": 11.773, "b": 4.202, "c": 4.236}, "sites": [["Pb", "4c", 0.1253, 0.25, 0.1369], ["S", "4c", 0.3566, 0.25, 0.0792]], "relaxed_in": "r²SCAN+rVV10", "starting_structure": "a calculated one from the Materials Project"}, "values": {"r²SCAN_gap_without_the_coupling_eV": 1.47, "r²SCAN_gap_with_the_coupling_eV": 1.06, "valence_top_at": "near k = (0, 0, 0.39)", "conduction_bottom_at": "near k = (0, 0, 0.4)", "valence_spin_splitting_meV": 0, "valence_spin_splitting_coefficient_α_eV_Å": 0, "conduction_spin_splitting_meV": 0, "conduction_spin_splitting_coefficient_α_eV_Å": 0}, "measured": ["Measured on PbS (Fm-3m): band gap 0.41 eV (bulk)."], "ground_state": {"method": "r²SCAN+rVV10", "program": "dft", "energy_above_hull_meV_per_atom": 14, "magnetic_order": "none"}, "notes_on_the_results": {"notes": ["Without the coupling, neither edge is a threefold level that lies clear of the other bands, so no split-off energy is given.", "The remaining notes are on the crystal's structure and ground state.", "Started from a learned potential's guess instead, DFT relaxes the crystal into another form, with space group Fm-3m and 26.22 Å³ per atom, which is 14 meV per atom lower.", "The crystal lies 14 meV per atom above another structure of this formula, a measured one (COD 9013402) in space group Fm-3m."]}, "run_times": {"this_property": ["r²SCAN single point, 2 runs (8 atoms): 6 s (50 k-points) and 13 s (196 k-points) on 4 vCPUs (Intel Xeon).", "r²SCAN single point with band energies, 2 runs (8 atoms, 50 k-points): 6 s (bands at 20 k-points) and 17 s (bands at 91 k-points) on 4 vCPUs.", "r²SCAN+SOC single point with band energies (8 atoms, 50 k-points, with a search for the band edges): 1.9 min on 16 vCPUs (AMD EPYC).", "Together these used 33 vCPU-minutes."]}}